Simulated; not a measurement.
{"formula": "GeSb4S7", "space_group": "P-3m1", "property": "effective masses", "method": {"name": "r²SCAN+rVV10 without spin–orbit coupling or phonons, as the bare bands' conductivity masses, averaged over each edge's carriers at 300 K", "program": "The DFT code and BoltzTraP2 26.3.1", "known_error": "In our tests against HSE06 with spin–orbit coupling, r²SCAN's mean masses were 8% off for the electrons of 12 semiconductors and 13% off for the holes of nine, which were mostly too light."}, "notes": ["A carrier's mass is the harmonic mean over directions.", "The distance to the next band is the least at one k-point, among the states within 0.1 eV of the edge.", "Spin–orbit coupling on its heavy atoms can change the masses markedly.", "The remaining notes are on the crystal's structure and ground state.", "Without spin–orbit coupling, a narrow gap in r²SCAN+rVV10 of a compound of Sb, Te, Hg or Tl can be too wide as well as too narrow."], "caution": "The crystal's structure or ground state is in some doubt; see the notes after the results.", "values": {"electron_mass_mₑ": 0.29, "electron_masses_by_direction_mₑ": {"in the ab plane": 0.19, "along c": 7.3}, "electron_density_of_states_mass_mₑ": 0.41, "effective_density_of_conduction_states_at_300_K_per_cm3": 6.5e+18, "conduction_bottom_at": "A", "distance_to_the_next_conduction_band_eV": 0.04, "hole_mass_mₑ": 0.55, "hole_masses_by_direction_mₑ": {"in the ab plane": 0.55, "along c": 0.54}, "hole_density_of_states_mass_mₑ": 0.92, "effective_density_of_valence_states_at_300_K_per_cm3": 2.2e+19, "valence_top_at": "A", "distance_to_the_next_valence_band_eV": 0.09}, "structure": {"cell": {"a": 3.877, "c": 21.718}, "sites": [["Ge", "1a", 0, 0, 0], ["Sb", "2d", "1/3", "2/3", 0.1544], ["Sb", "2d", "1/3", "2/3", 0.4164], ["S", "1b", 0, 0, 0.5], ["S", "2c", 0, 0, 0.22], ["S", "2d", "1/3", "2/3", 0.6496], ["S", "2d", "1/3", "2/3", 0.9299]], "relaxed_in": "r²SCAN+rVV10", "starting_structure": "a calculated one from the Open Quantum Materials Database"}, "ground_state": {"method": "r²SCAN+rVV10", "program": "dft", "energy_above_hull_meV_per_atom": 87, "magnetic_order": "none"}, "notes_on_the_results": {"notes": ["The remaining notes are on the crystal's structure and ground state.", "Another structure of this formula, one built by analogy with a form of SnSb₄S₇, in space group P2_1/m, whose strongest bonds, judged by their lengths, form chains, lies 62 meV per atom below the crystal."]}, "run_times": {"this_property": ["r²SCAN+rVV10 single point with band energies, 6 runs (12 atoms, 144 k-points): from 8 s (bands at 32 k-points) to 24 s (bands at 252 k-points) on 16 vCPUs (AMD EPYC), summing to 99 s.", "BoltzTraP2, band interpolation and Boltzmann transport (12 atoms, 5 bands, 561 irreducible k-points): 35 s on 4 vCPUs (Intel Xeon).", "Together these used 29 vCPU-minutes."]}}